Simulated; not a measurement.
{"formula": "Pm5SmN6", "space_group": "C2/m", "property": "band gap", "method": {"name": "HSE06, without phonons or spin–orbit coupling", "program": "our DFT code", "known_error": "In our tests on six semiconductors with 4f electrons in the core, HSE06's gap was narrower than the measured one, mostly an edge of absorption, by 0.35 eV on average and by up to 0.6."}, "notes": ["Real 4f levels can lie within the gap, and absorb light below it.", "Coordinates of k are in the reciprocal axes of the conventional cell.", "The remaining notes are on the crystal's structure and ground state.", "Pm and Sm are calculated as trivalent, with their 4f electrons held in the core, so those moments and levels are left out. Their PAW files are pslibrary's, regenerated with an added f projector that was set by agreement with VASP.", "Sm's empty 4f level may really lie below the conduction band, and narrow the gap."], "structure": {"cell": {"a": 6.239, "b": 10.805, "c": 6.238, "beta": 109.46}, "sites": [["Pm", "2a", 0, 0, 0], ["Pm", "4g", 0, 0.3336, 0], ["Pm", "4h", 0, 0.1667, 0.5], ["Sm", "2d", 0, 0.5, 0.5], ["N", "4i", 0.2512, 0, 0.7493], ["N", "8j", 0.249, 0.3341, 0.7492]], "relaxed_in": "r²SCAN", "starting_structure": "a calculated one from the Alexandria database"}, "values": {"band_gap_eV": 0.62, "gap_type": "indirect", "valence_top_at": "Γ", "conduction_bottom_at": "zone-boundary point k = (0.5, 0.5, −0.5)", "least_direct_gap_eV": 0.8, "least_direct_gap_at": "zone-boundary point k = (0.5, 0.5, −0.5)"}, "ground_state": {"method": "r²SCAN", "program": "our DFT code", "energy_above_hull_meV_per_atom": 0, "band_gap_eV": 0.16, "magnetic_order_without_4f_moments": "none"}, "run_times": {"this_property": ["Our DFT code, HSE06 single point with band energies, 2 runs (12 atoms, 100 k-points): 3.1 min (bands at 2 k-points) and 6.9 min (bands at 8 k-points) on 16 vCPUs (Intel Xeon)."]}}